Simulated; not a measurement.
{"formula": "YAu6Si2", "space_group": "P4/mmm", "property": "plasma frequency and Fermi velocity", "method": {"name": "r²SCAN", "program": "The DFT code and BoltzTraP2 26.3.1", "known_error": "In our tests on 28 metals, its plasma frequencies missed the measured ones by 13% in the median and were mostly too high, most of all in the magnets Fe and FeSn, at 1.7 and 2.6 times the measured."}, "notes": ["BoltzTraP2 interpolated the bands from 798 irreducible k-points. The sums over the Fermi surface are at 300 K, without spin–orbit coupling. The plasma frequency is Drude's, unscreened. All electrons are taken to have one mean free path λ, which isn't calculated. Correlations that make electrons heavier are left out."], "structure": {"cell": {"a": 4.301, "c": 8.779}, "sites": [["Y", "1a", 0, 0, 0], ["Au", "1b", 0, 0, 0.5], ["Au", "1d", 0.5, 0.5, 0.5], ["Au", "4i", 0, 0.5, 0.27], ["Si", "2h", 0.5, 0.5, 0.1312]], "relaxed_in": "r²SCAN", "starting_structure": "a calculated one from the Alexandria database"}, "values": {"plasma_frequency_eV": 5.18, "rms_fermi_velocity_1e5_m_per_s": 7.72, "resistivity_times_mean_free_path_1e-16_ohm_m2": 14.7, "lowest_plasma_frequency_eV": 5.0, "highest_plasma_frequency_eV": 5.27, "resistivity_times_mean_free_path_along_best_axis_1e-16_ohm_m2": 14.5, "resistivity_times_mean_free_path_along_worst_axis_1e-16_ohm_m2": 15.1}, "ground_state": {"method": "r²SCAN", "program": "dft", "energy_above_hull_meV_per_atom": 10, "magnetic_order": "none"}, "notes_on_the_results": {"notes": ["The plasma frequency is 5.27 eV in the ab plane and 5.00 along c, with a root mean square of 5.18. On their own k-mesh, these sums have 0.31 states per eV and atom at the Fermi level.", "The resistivity times λ is 14.5 × 10⁻¹⁶ Ω m² in the ab plane and 15.1 along c, with a harmonic mean of 14.7."]}, "run_times": {"this_property": ["r²SCAN single point with band energies, 2 runs (9 atoms, 294 k-points): 20 s (bands at 56 k-points) and 31 s (bands at 126 k-points) on 4 vCPUs.", "r²SCAN single point with band energies, 5 runs (9 atoms, 294 k-points): from 9 s (bands at 312 k-points) to 23 s (bands at 798 k-points) on 16 vCPUs (AMD EPYC), summing to 83 s.", "BoltzTraP2, band interpolation and Boltzmann transport, 4 runs (9 atoms, 4 bands): from 8 s (126 irreducible k-points) to 11 s (798 irreducible k-points) on 4 vCPUs (Intel Xeon), summing to 39 s.", "Together these used 28 vCPU-minutes."]}}